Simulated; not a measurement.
{"formula": "Ag3NiBr8", "space_group": "C2/m", "property": "Bader charges", "method": {"name": "r²SCAN+U+rVV10 (U = 2.4 eV on Ni), with Bader's analysis of the density", "program": "our DFT code", "known_error": "In our tests on over 100 crystals, our DFT code's and VASP's mean charges of an element differed by 0.01 e in the median, and by about 0.3 e at most, in perchlorates, where our DFT code's match a calculation with all the electrons."}, "notes": ["Sites are numbered by element in the order of the structure's list, and are given only where an element's atoms differ by 0.05 e or more.", "A Bader charge is not an oxidation state: in a salt it's usually smaller, and in an alloy it also counts how the atoms share the space.", "Our own script averages the atoms' charges, and gives any maximum of the density on a bond between two like atoms of a non-metal or metalloid to those atoms.", "Electrons between the atoms, as in an electride, count as an atom's unless the density has a maximum there.", "The remaining notes are on the crystal's structure and ground state.", "r²SCAN+U+rVV10 can choose the wrong magnetic order, or give one to a crystal that really has none."], "caution": "The crystal's structure or ground state is in some doubt; see the notes after the results.", "values": {"mean_charges_e": {"Ag": 0.64, "Ni": 1.02, "Br": -0.37}, "charges_of_unlike_sites_e": {"Br1": -0.33, "Br2": -0.35, "Br3": -0.4}, "mean_basin_volumes_Å3": {"Ag": 18.0, "Ni": 11.3, "Br": 31.4}}, "structure": {"cell": {"a": 14.195, "b": 7.404, "c": 7.13, "beta": 122.38}, "sites": [["Ag", "2a", 0, 0, 0], ["Ag", "4e", 0.25, 0.25, 0], ["Ni", "2b", 0, 0.5, 0], ["Br", "4i", 0.2601, 0, 0.2651], ["Br", "4i", 0.2772, 0, 0.7656], ["Br", "8j", -0.0064, 0.2544, 0.7461]], "relaxed_in": "r²SCAN+U+rVV10 (U = 2.4 eV on Ni)", "starting_structure": "a calculated one from the Alexandria database"}, "ground_state": {"method": "r²SCAN+U+rVV10", "program": "our DFT code", "energy_above_hull_meV_per_atom": 25, "magnetic_order": "antiferromagnetic"}, "notes_on_the_results": {"notes": ["The remaining notes are on the crystal's structure and ground state.", "The crystal comes out as a metal with its U, which suits insulators: a U favours moments, and an order of charges or orbitals that would open a gap can be missed."]}, "run_times": {"this_property": ["Our DFT code, r²SCAN+U+rVV10 single point with Bader charges (24 atoms, 144 k-points, spin-polarised): 5.0 min on 16 vCPUs (Intel Xeon)."]}}